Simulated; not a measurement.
{"formula": "RbTa(PO4)2", "space_group": "C2/m", "property": "Raman spectrum", "method": {"name": "harmonic modes at Γ, from force constants, Born charges and Raman tensors by perturbation theory in r²SCAN, with Placzek's formula for a powder's areas at 532 nm and 300 K, off resonance", "program": "The DFT code, with our own scripts for the modes, their symmetries and their areas", "known_error": "In our tests on 40 insulators, half of 110 measured Raman lines were met within 1.4%, and nine in ten within 7%; the line of largest area was the one that is measured strongest in 8 of 10 crystals (whose spectra we took from memory), and no efficiency was set against a measured one."}, "notes": ["Strongest means of largest area. Widths aren't calculated, and a narrow line may stand taller.", "Only a few kinds of bond are examined in naming a mode's motion, so it may also stretch others.", "Wavevectors q are in the reciprocal axes of the conventional cell.", "The values leave out spin–orbit coupling.", "The remaining notes are on the crystal's structure and ground state.", "In a wide-gap oxide of Ti, V, Nb, Ta, Mo or W, the gap in r²SCAN is typically 0 to 15% below the measured edge of absorption, by our tests."], "caution": "Some of these results are doubtful; see the notes after them.", "values": {"lines_allowed_by_symmetry": 15, "strongest_line_cm-1": 338, "strongest_line_percent_of_area": 26, "strongest_line_efficiency_1e-9_per_cm_per_sr": 95, "total_efficiency_1e-9_per_cm_per_sr": 370, "lines": [{"frequency_cm-1": 40, "symmetry": "Bg", "area_percent_of_strongest": null, "kinetic_energy_and_motion": "O 100%; turns PO₄ groups"}, {"frequency_cm-1": 126, "symmetry": "Bg", "area_percent_of_strongest": 5, "kinetic_energy_and_motion": "O 87%; turns PO₄ groups"}, {"frequency_cm-1": 134, "symmetry": "Ag", "area_percent_of_strongest": 27, "kinetic_energy_and_motion": "O 87%; turns PO₄ groups"}, {"frequency_cm-1": 226, "symmetry": "Ag", "area_percent_of_strongest": 10, "kinetic_energy_and_motion": "O 77%, P 23%; shifts PO₄ groups"}, {"frequency_cm-1": 235, "symmetry": "Bg", "area_percent_of_strongest": 3, "kinetic_energy_and_motion": "O 91%"}, {"frequency_cm-1": 338, "symmetry": "Ag", "area_percent_of_strongest": 100, "kinetic_energy_and_motion": "O 72%, P 28%; shifts PO₄ groups"}, {"frequency_cm-1": 421, "symmetry": "Ag", "area_percent_of_strongest": 9, "kinetic_energy_and_motion": "O 98%; bends PO₄ groups"}, {"frequency_cm-1": 450, "symmetry": "Bg", "area_percent_of_strongest": 21, "kinetic_energy_and_motion": "O 100%; bends PO₄ groups"}, {"frequency_cm-1": 538, "symmetry": "Ag", "area_percent_of_strongest": 11, "kinetic_energy_and_motion": "O 73%, P 27%; bends PO₄ groups"}, {"frequency_cm-1": 591, "symmetry": "Bg", "area_percent_of_strongest": "<1", "kinetic_energy_and_motion": "O 50%, P 50%; bends PO₄ groups"}, {"frequency_cm-1": 632, "symmetry": "Ag", "area_percent_of_strongest": 5, "kinetic_energy_and_motion": "O 60%, P 40%; bends PO₄ groups"}, {"frequency_cm-1": 926, "symmetry": "Bg", "area_percent_of_strongest": 54, "kinetic_energy_and_motion": "O 72%, P 28%; stretches P–O antisymmetrically"}, {"frequency_cm-1": 935, "symmetry": "Ag", "area_percent_of_strongest": 43, "kinetic_energy_and_motion": "O 75%, P 25%; stretches P–O antisymmetrically"}, {"frequency_cm-1": 1094, "symmetry": "Ag", "area_percent_of_strongest": 9, "kinetic_energy_and_motion": "O 100%; stretches P–O symmetrically"}, {"frequency_cm-1": 1295, "symmetry": "Ag", "area_percent_of_strongest": 89, "kinetic_energy_and_motion": "O 57%, P 43%; stretches P–O antisymmetrically"}], "optical_modes_by_where_symmetry_allows_them": {"Raman": "9Ag + 6Bg", "infrared": "7Au + 11Bu"}, "mean_electronic_permittivity": 2.79}, "structure": {"cell": {"a": 8.641, "b": 5.24, "c": 8.418, "beta": 93.38}, "sites": [["Rb", "2a", 0, 0, 0], ["Ta", "2c", 0, 0, 0.5], ["P", "4i", 0.3578, 0, 0.7027], ["O", "4i", 0.2149, 0, 0.5807], ["O", "4i", 0.3182, 0, 0.8708], ["O", "8j", 0.0446, 0.2632, 0.3416]], "relaxed_in": "r²SCAN", "starting_structure": "a calculated one from the Materials Project"}, "ground_state": {"method": "r²SCAN", "program": "dft", "energy_above_hull_meV_per_atom": 0, "magnetic_order": "none"}, "notes_on_the_results": {"notes": ["Its lines under 50 cm⁻¹ aren't counted among the strongest, in the shares or in the efficiencies. They lie close to the laser's own line, and their areas go nearly as the inverse square of an unsure frequency. As calculated, and in percent of the strongest line above 50 cm⁻¹, the area is 44 at 40 cm⁻¹.", "The line at 1295 cm⁻¹ is 89% as strong as the strongest, so a small error could make them change places.", "In the vibration at 338 cm⁻¹, with the largest move of an atom taken as 0.1 Å, the first-order changes of length include 0.00 to +0.03 Å for P–O (1.48 to 1.56 Å long, and changing most at 1.56), +0.03 to +0.04 Å for Ta–O (1.94 to 1.97 Å long) and −0.08 to +0.01 Å for Rb–O (3.02 to 3.21 Å long, and changing most at 3.19).", "For the three strongest lines above 50 cm⁻¹, the sites with at least 15% of the kinetic energy are: O3 (55%) and P (28%) in the Ag line at 338 cm⁻¹; O2 (46%) and P (43%) in the Ag line at 1295 cm⁻¹; O3 (72%) and P (28%) in the Bg line at 926 cm⁻¹. An element's sites are numbered in the structure's order.", "Its harmonic spectrum, by frozen waves, has a mode of 30i cm⁻¹ at the zone-boundary point q = (1, 0, 0), so the crystal may distort at 0 K, and all of this is for the undistorted structure."]}, "run_times": {"this_property": ["r²SCAN DFPT Γ-point phonons, permittivity and Born charges with their ground state (12 atoms, 48 k-points, further k-points of its own for the field's response): 21 s on 16 vCPUs (Intel Xeon).", "r²SCAN DFPT Raman tensors and χ⁽²⁾ with their ground state (12 atoms, 18 k-points, 48-point k-mesh for the density and further k-points of its own for the field's response): 77 s on 16 vCPUs (Intel Xeon).", "Together these used 26 vCPU-minutes."]}}